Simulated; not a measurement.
{"formula": "Ba2WO3F4", "space_group": "Cc", "property": "barrier to an ion's migration", "of": {"ion": "Ba", "charge": 2, "mechanism": "vacancy", "path": "the easiest"}, "method": {"name": "HSE06 in a supercell, on paths from nudged elastic bands in the learned potential PET-MAD", "program": "The DFT code, with UPET 0.3.1 and ASE 3.30 for the paths", "known_error": "In our tests on 21 barriers of charged defects in insulators, nearly all of them vacancies, HSE06 missed the measured one by 0.16 eV on average and was too low in 17, where r²SCAN missed by 0.13 eV."}, "notes": ["The barrier is the least energy, above the lowest form of one isolated vacancy, at which the hops that were found join into an endless path. The energy to make the vacancy, its binding to other defects, and zero-point motion are left out.", "The supercell has 60 atoms and repeats every 9.3 Å, with the crystal's lattice held. The vacancy is made by removing Ba²⁺, against a uniform background charge, so no polaron goes with it. The lattice is r²SCAN's, and HSE06's own could give another barrier. The potential has no notion of charge, so its own energies may be those of another charge.", "The potential's own figures and the size corrections come from structures that the learned potential PET-MAD relaxed and DFT didn't. The potential was trained on r²SCAN, and has no notion of charge.", "Each energy has its own size correction, for the strain between the defect and its periodic copies, which the potential finds in a cell of 300 atoms. By a sum over point charges, the charge's interaction with its copies makes the barrier too high by about 0.8 eV divided by the static permittivity, which wasn't calculated.", "HSE06 samples the supercell's whole zone with one special k-point.", "An element's sites are numbered in the order in which the structure lists them.", "The search follows a limited number of forms and hops, and can miss a lower path.", "Fixed settings of the search for hops, unless a run says otherwise: BFGS relaxes the defect's forms to 0.015 eV/Å or for 150 steps, whichever comes first. Each hop is first relaxed halfway along, in up to 5 of the roomiest ways past the atoms in between. Only hops that may bear on a barrier, and a few more, get a band, by one of those ways. Another way gets one only if its middle lies below that band's top, so a lower way can be missed. A band starts with 5 to 9 images between its ends, and has springs of 1 eV/Å² and the improved tangent. FIRE moves it to 0.3 eV/Å or for 25 steps, and then, with its top image climbing and looser limits for the others, to 0.04 eV/Å or for 80 steps. A band that passes a resting place is split there. A top image that hasn't settled is then moved on its own, by BFGS. A hop is given up if its ends relax to other places, if over 0.12 eV/Å is left on its top image, or if an atom jumps over 2.2 Å between images. In a larger cell BFGS relaxes each form and saddle to 0.01 eV/Å or for 110 steps, with a saddle kept from moving along its unstable mode, or along its band if none is found. It counts as lost there if its fastest atom's distance to one of its 4 nearest neighbours changes by over 0.3 Å. Any band still running 120 minutes into the search is stopped, and so is any relaxation at 180 minutes.", "Fixed settings of the denser bands in PET-MAD: up to 12 hops that still have no saddle, and may decide the easiest path or the barrier that was asked for, get such bands from two starts, and keep the lower. Those have 7 to 35 images between their ends, whatever number the run has set, and springs of 5 eV/Å². FIRE moves them whole for up to 250 steps, and only then do their top images climb, by BFGS. They are given up 220 minutes into the search, and in this potential the search's other two limits on time are 180 minutes longer than usual.", "Fixed settings of DFT's correction of a hop: it takes up to 10 quasi-Newton steps, which start from the potential's force constants and move no atom over 0.2 Å. They end once the next is predicted to change the energy by under 0.02 eV, or 0.06 after the last that is allowed, and that change is added. A saddle whose first forces reach 0.15 eV/Å (rms) is also tested by a step off it, if any step is left. HSE06 takes its own such steps after the semilocal functional's, from that one's geometry and force constants wherever it has settled the cell.", "The values leave out spin–orbit coupling.", "The remaining notes are on the crystal's structure and ground state.", "In a wide-gap oxide of Ti, V, Nb, Ta, Mo or W, the gap in r²SCAN is typically 0 to 15% below the measured edge of absorption, by our tests.", "With spin–orbit coupling a gap in r²SCAN is usually too narrow, so it needn't be nearer the real one than the gap without."], "values": {"barrier_eV": 1.22, "path_crosses_the_crystal": "along ⟨110⟩, or along a like direction in a separate row", "hops_calculated_in_DFT": [{"between": "Ba1 and Ba2", "length_Å": 4.65, "saddle_above_the_lowest_form_eV": 1.22}], "energy_above_the_lowest_form_eV": {"Ba1": 0.0, "Ba2": 0.16}, "neighbours_of_the_moving_ion": {"at_the_limiting_saddle": "3 F at 2.42 to 2.54 Å and 2 O at 2.63 Å", "nearest_other_atom_there": "F at 3.01 Å", "nearest_F_there_had_they_not_moved": "1.90 to 2.92 Å", "nearest_F_when_it_is_on_its_lattice_site": "6 at 2.61 to 2.90 Å"}, "size_correction_in_the_barrier_eV": -0.06, "by_the_learned_potential_alone": {"barrier_eV": 1.21, "energies_along_the_limiting_hop_without_size_correction_eV": [0.0, 0.13, 0.41, 0.75, 1.05, 1.14, 1.24, 1.27, 0.95, 0.3, 0.08], "limiting_hop_bows_by_Å": 0.7}}, "structure": {"cell": {"a": 11.481, "b": 9.438, "c": 7.186, "beta": 126.06}, "sites": [["Ba", "4a", 0, 0.1181, 0], ["Ba", "4a", 0.2076, 0.3246, 0.6716], ["W", "4a", 0.3827, 0.031, 0.5483], ["O", "4a", 0.0583, 0.4077, 0.1783], ["O", "4a", 0.2833, 0.1835, 0.3929], ["O", "4a", 0.3674, 0.0607, 0.7919], ["F", "4a", 0.0022, 0.1507, 0.3785], ["F", "4a", 0.1886, 0.0834, 0.893], ["F", "4a", 0.32, 0.4628, 0.0567], ["F", "4a", 0.4619, 0.1664, 0.1905]], "relaxed_in": "r²SCAN", "starting_structure": "a calculated one from the Materials Project"}, "ground_state": {"method": "r²SCAN", "program": "dft", "energy_above_hull_meV_per_atom": 0, "magnetic_order": "none"}, "notes_on_the_results": {"notes": ["As the potential relaxes it, without DFT, the vacancy is lowest at Ba1. It is 0.13 eV higher at Ba2.", "The path also needs 1 other kind of hop, with a lower saddle, which this calculation left to the potential.", "For comparison, r²SCAN by the DFT code puts the limiting saddle 1.34 eV above the same form of the vacancy, with the same correction for the cell's size, where HSE06 has 1.22.", "On the vacancy as r²SCAN had relaxed it, HSE06 found forces of 0.32 eV/Å (rms), and took 1 step, which moved atoms by up to 0.04 Å. On the saddle as r²SCAN had relaxed it, HSE06 found forces of 0.32 eV/Å (rms), and took 1 step, which moved atoms by up to 0.05 Å.", "Of 11 candidate hops, the potential has a finished band for 5. With no correction for the cell's size, it has the limiting hop's top at 1.27 eV. The lowest hops that this calculation left to the potential are one from Ba1 to Ba2, of 3.90 Å, with its top at 0.80 eV; one from Ba1 to Ba1, of 4.23 Å along ⟨012⟩, at 1.74 eV; one from Ba1 to Ba2, of 4.84 Å, at 2.30 eV. Those with no finished band include one from Ba1 to Ba2, of 4.38 Å, whose roughly relaxed middle lies at 2.50 eV.", "HSE06's barrier was sought only for the easiest path. In the semilocal functional, the easiest path takes 1.34 eV, and joining hops into one network in all three directions takes 1.52 eV, by a calculation that rests partly on structures which only the potential relaxed.", "In the supercell the potential has 1.27 eV for the saddle that limits its own easiest path, and on the same structures, with no atom moved, a second potential, PET-OMat, has 1.54 eV."]}, "run_times": {"this_property": ["HSE06 single point, 8 runs: from 26 s (20 atoms, 12 k-points) to 57 s (59 atoms, 1 k-point, charged cell) on 16 vCPUs (Intel Xeon), summing to 5.3 min.", "r²SCAN single point, 8 runs: from 12 s to 32 s (both of those: 59 atoms, 1 k-point, charged cell) on 4 vCPUs, summing to 2.5 min.", "The learned potential PET-MAD, relaxations and nudged elastic bands for a vacancy's hops, then single points of the smaller cell in PET-OMat (59 atoms, at least 5 paths, minima and saddles relaxed again with 299 atoms): 5.3 min on 16 vCPUs (Intel Xeon).", "The learned potential PET-MAD, finite-difference Hessian to precondition DFT's steps, 3 runs (59 atoms): 35 to 38 s each on 4 vCPUs (AMD EPYC), summing to 1.8 min.", "Together these used 3.1 vCPU-hours."]}}